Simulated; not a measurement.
{"formula": "La4Au", "space_group": "I4/m", "property": "plasma frequency and Fermi velocity", "method": {"name": "r²SCAN", "program": "The DFT code and BoltzTraP2 26.3.1", "known_error": "In our tests on 28 metals, its plasma frequencies missed the measured ones by 13% in the median and were mostly too high, most of all in the magnets Fe and FeSn, at 1.7 and 2.6 times the measured."}, "notes": ["BoltzTraP2 interpolated the bands from 2599 irreducible k-points. The sums over the Fermi surface are at 300 K, without spin–orbit coupling. The plasma frequency is Drude's, unscreened. All electrons are taken to have one mean free path λ, which isn't calculated. Correlations that make electrons heavier are left out.", "These are the figures of the magnetic order that is given, and can change much with that order."], "caution": "The crystal's structure or ground state is in some doubt; see the notes after the results.", "values": {"plasma_frequency_eV": 2.9, "rms_fermi_velocity_1e5_m_per_s": 3.16, "resistivity_times_mean_free_path_1e-16_ohm_m2": 20.0, "lowest_plasma_frequency_eV": 2.86, "highest_plasma_frequency_eV": 2.96, "resistivity_times_mean_free_path_along_best_axis_1e-16_ohm_m2": 18.8, "resistivity_times_mean_free_path_along_worst_axis_1e-16_ohm_m2": 20.6}, "structure": {"cell": {"a": 9.401, "c": 3.848}, "sites": [["La", "8h", 0.2355, 0.4241, 0], ["Au", "2a", 0, 0, 0]], "relaxed_in": "r²SCAN", "starting_structure": "a calculated one from the Alexandria database"}, "ground_state": {"method": "r²SCAN", "program": "dft", "energy_above_hull_meV_per_atom": 32, "magnetic_order": "antiferromagnetic"}, "notes_on_the_results": {"notes": ["The plasma frequency is 2.86 eV in the ab plane and 2.96 along c, with a root mean square of 2.90. On their own k-mesh, these sums have 1.09 states per eV and atom at the Fermi level.", "The resistivity times λ is 20.6 × 10⁻¹⁶ Ω m² in the ab plane and 18.8 along c, with a harmonic mean of 20.0.", "The remaining notes are on the crystal's structure and ground state.", "Only some starts reach its moments, and DFT often gives such a metal moments that the real one lacks, so this one's may not be real."]}, "run_times": {"this_property": ["r²SCAN single point with band energies, 9 runs (5 atoms, 648 k-points, spin-polarised): from 36 s (bands at 182 k-points) to 57 s (bands at 867 k-points) on 16 vCPUs (AMD EPYC), summing to 7.1 min.", "BoltzTraP2, band interpolation and Boltzmann transport, 4 runs (5 atoms): from 3 s (10 bands, 182 irreducible k-points) to 37 s (12 bands, 2,599 irreducible k-points) on 4 vCPUs (AMD EPYC), summing to 49 s.", "Together these used 2.0 vCPU-hours."]}}